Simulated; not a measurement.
{"formula": "EuS", "space_group": "Pm-3m", "property": "band gap", "method": {"name": "HSE06, without phonons or spin–orbit coupling", "program": "our DFT code", "known_error": "In our tests on three rock-salt chalcogenides of divalent europium, HSE06's gap was 1 to 1.5 eV narrower than the measured one, and we have no test on its other compounds."}, "notes": ["The least direct gap is taken within one spin.", "With divalent europium this gap depends on the code: VASP's is usually about 0.3 eV narrower than our DFT code's.", "HSE06 with spin–orbit coupling isn't set up here for magnets.", "The remaining notes are on the crystal's structure and ground state.", "r²SCAN can make the volume of a compound of divalent Eu 5% too small.", "r²SCAN can choose the wrong magnetic order in a metal."], "caution": "The crystal's structure or ground state is in some doubt; see the notes after the results.", "values": {"band_gap_eV": 0.72, "gap_type": "indirect", "valence_top_at": "M", "conduction_bottom_at": "Γ", "least_direct_gap_eV": 1.03, "least_direct_gap_at": "Γ", "band_gap_with_spin_orbit_eV": null}, "measured": ["Measured on EuS (rocksalt, Fm-3m): band gap 1.65 eV (298 K).", "Measured on EuS (Fm-3m): band gap 1.65 eV (bulk).", "Measured on EuS (phase not stated): optical gap 1.64 eV (300 K, absorption edge, Eu 4f to 5d)."], "structure": {"cell": {"a": 3.581}, "sites": [["Eu", "1a", 0, 0, 0], ["S", "1b", 0.5, 0.5, 0.5]], "relaxed_in": "r²SCAN", "starting_structure": "a calculated one from the Open Quantum Materials Database"}, "ground_state": {"method": "r²SCAN", "program": "our DFT code", "energy_above_hull_meV_per_atom": 334, "band_gap_eV": 0.0, "magnetic_order": "ferromagnetic"}, "notes_on_the_results": {"notes": ["Both edges belong to the majority spin.", "The structure was relaxed as a metal's, since r²SCAN leaves it no gap.", "The remaining notes are on the crystal's structure and ground state.", "The crystal lies 334 meV per atom above another structure of this formula, a measured one (COD 8104348) in space group Fm-3m.", "r²SCAN puts europium's filled 4f states too high, which often closes a gap, and then makes its magnetic order unreliable. In that functional the crystal's electrons nearly fill whole bands, so the real one may well be a semiconductor."]}, "run_times": {"this_property": ["Our DFT code, HSE06 single point with band energies, 2 runs (2 atoms, 500 k-points, bands at 8 k-points, spin-polarised): 9 to 16 s each on 16 vCPUs (AMD EPYC).", "Our DFT code, PBEsol+U single point, 2 runs (2 atoms, 54 k-points, spin-polarised): 4 s each on 4 vCPUs (AMD EPYC).", "Our DFT code, PBEsol+U search for the lowest filling of the orbitals (2 atoms, 54 k-points, spin-polarised, light settings): 4 s on 4 vCPUs (AMD EPYC).", "Together these used 7.5 vCPU-minutes."]}}